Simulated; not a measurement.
{"material": "AlN with Ca on 16.7% of the cation sites and Si on 16.7% of the cation sites, as a (0001) film at 0% biaxial strain", "series": ["AlN with 8 X on cation sites and 8 Si on cation sites, in a cell of 48 formula units, as a film at 0% strain: the element X changes", "AlN with 8 Ca on cation sites and 8 X on cation sites, in a cell of 48 formula units, as a film at 0% strain: the element X changes", "AlN with n Ca on cation sites and n Si on cation sites, in a cell of 48 formula units, as a film at 0% strain: the number n changes", "AlN with 8 Ca on cation sites and 8 Si on cation sites, in a cell of 48 formula units, as a film: the strain changes"], "method": "Plane-wave PAW DFT in our DFT code, with static nuclei, in a neutral periodic cell of 48 formula units, Al32Ca8Si8N48. Structures were searched with the learned potential PET-MAD, which also proposed the steps, and relaxed on r²SCAN+rVV10's forces at the k-point (¼, ¼, ¼). Values in r²SCAN, PBEsol and LDA are each relaxed again in that functional, on its own lattice, and HSE06's are single points on the r²SCAN+rVV10 structures. Energies, gaps and charges are taken on four k-points that include Γ, after a search for lower electronic states, which also tries spin in the main method, and in the others if the gap is narrow. A gap is between the last filled and the first empty level there, a defect's included. The smooth cutoff is centred at 570 eV, or 510 eV in HSE06. The film is a bulk cell with no surfaces, whose plane is held at this strain from the same composition's stress-free wurtzite phase (positive is tensile). Its height is free. The cations are in one fixed quasi-random arrangement. Coordinations are Hoppe's effective ones, with their weighted bond lengths. The layered structure is the wurtzite's own cell, relaxed with each column's mean buckling held at zero, so it needn't be a minimum. Two cells' levels are lined up by the mean electrostatic potential at their N atoms. There is no vibrational, surface or interface energy.", "known_errors": ["The checks against measurements give mean differences, for r²SCAN+rVV10 unless another method is named. Our marks were set beforehand. A value's is in brackets, and changes between compositions or stresses have to be within 50% of their size, with 80% going the right way.", "The lattice constant a, against AlScN and GaScN films: 0.8% off on 13 values (mark 1%); the changes are 31% off; 9 of 9 go the right way. This met our marks.", "The ratio c/a, against AlScN, AlBN, GaScN and ZnMgO films: 0.9% off on 20 values (mark 1.5%); the changes are 33% off; 12 of 12 go the right way. This met our marks.", "The HSE06 gap, against AlScN, AlBN, AlYN and ZnMgO films: 12% off on 13 values (mark 10%); the changes are 39% off; 7 of 8 go the right way. This missed our marks.", "The dopant's share past which rock salt is lower than wurtzite, against where it first appears in films: 33% off on 4 values (mark 25%). This missed our marks. It's 49% against 35 to 40% in AlScN, 37% against 58% in ZnMgO, and 19% against 30% in AlCrN.", "Other dopants weren't checked, nor the effects of vacancies or strain.", "VASP's r²SCAN+rVV10 differs by 1% on 7 energies (of 339 meV per formula unit on average).", "In undoped crystals, on 33 energies (of 350 meV per formula unit on average), the differences from the RPA are 3% for r²SCAN+rVV10, 5% for r²SCAN, 9% for PBEsol, 6% for LDA and 4% for HSE06.", "A doped cell's stress-free phases are searched twice, the second time harder. So a lower form may remain.", "Another quasi-random arrangement of the dopants changed 36 energies between phases by 5% on average, and 27 meV per formula unit at most."], "energy_over_the_wurtzite_phase_meV_per_formula_unit": {"layered hexagonal (held flat)": {"r²SCAN+rVV10": 484.4, "r²SCAN": 485.1, "PBEsol": 438.7, "LDA": 445.9, "HSE06": 483.9, "methods_agree_on_the_sign": "yes"}}, "lowest_of_these": {"r²SCAN+rVV10": "wurtzite", "r²SCAN": "wurtzite", "PBEsol": "wurtzite", "LDA": "wurtzite", "HSE06": "wurtzite"}, "changes": {"from": "AlN with Ca on 16.7% of the cation sites and Si on 16.7% of the cation sites, stress-free", "the layered hexagonal (held flat) phase's energy over the wurtzite phase's, in meV per formula unit": {"r²SCAN+rVV10": 165.7, "r²SCAN": 155.8, "PBEsol": 174.9, "LDA": 186.4, "HSE06": 166.1, "methods_agree_on_the_sign": "yes"}, "the wurtzite phase's gap, in eV": {"r²SCAN+rVV10": -0.01, "r²SCAN": 0.0, "PBEsol": 0.0, "LDA": 0.0, "HSE06": 0.0, "methods_agree_on_the_sign": "too close to tell"}, "the wurtzite phase's last filled and first empty levels, in eV": {"HSE06": [0.0, 0.0]}}, "phases": {"wurtzite": {"search": "PET-MAD relaxed 17 starts, of which 17 kept this phase, and r²SCAN+rVV10 refined 1.", "r²SCAN+rVV10": {"a_A": 3.181, "c_A": 5.078, "c_over_a": 1.597, "mean_u": 0.3833, "least_and_most_buckling_of_a_column_A": [0.18, 0.76], "volume_per_cation_site_A3": 22.24, "by_element": {"Al": {"coordination": 3.8, "bond_A": 1.893, "bader_charge_e": 2.49}, "Ca": {"coordination": 4.0, "bond_A": 2.254, "bader_charge_e": 1.43}, "Si": {"coordination": 3.8, "bond_A": 1.772, "bader_charge_e": 3.12}, "N": {"coordination": 3.3, "bond_A": 1.869, "bader_charge_e": -2.42}}, "mean_stress_in_the_plane_GPa": 0.0}, "r²SCAN": {"a_A": 3.185, "c_A": 5.086}, "PBEsol": {"a_A": 3.187, "c_A": 5.08}, "LDA": {"a_A": 3.162, "c_A": 5.035}, "gap_eV": {"r²SCAN+rVV10": 2.91, "r²SCAN": 2.92, "PBEsol": 2.36, "LDA": 2.57, "HSE06": 3.68}}, "layered hexagonal (held flat)": {"r²SCAN+rVV10": {"a_A": 3.181, "c_A": 4.721, "c_over_a": 1.484, "mean_u": 0.5, "least_and_most_buckling_of_a_column_A": [0.0, 0.0], "volume_per_cation_site_A3": 20.68, "by_element": {"Al": {"coordination": 3.5, "bond_A": 1.839, "bader_charge_e": 2.51}, "Ca": {"coordination": 4.4, "bond_A": 2.188, "bader_charge_e": 1.39}, "Si": {"coordination": 3.5, "bond_A": 1.72, "bader_charge_e": 3.11}, "N": {"coordination": 3.1, "bond_A": 1.816, "bader_charge_e": -2.42}}, "mean_stress_in_the_plane_GPa": -23.1}, "r²SCAN": {"a_A": 3.185, "c_A": 4.774}, "PBEsol": {"a_A": 3.187, "c_A": 4.638}, "LDA": {"a_A": 3.162, "c_A": 4.569}, "gap_eV": {"r²SCAN+rVV10": 3.02, "r²SCAN": 2.98, "PBEsol": 2.44, "LDA": 2.65, "HSE06": 3.74}, "last_filled_and_first_empty_levels'_shifts_from_the_wurtzite_phase_eV": {"HSE06": [0.17, 0.23]}}}, "r²SCAN+rVV10_structure_of_the_wurtzite_phase": {"cell_A": [[9.542, 0.0, 0.0], [0.0, 11.018, 0.0], [0.0, 0.0, 10.156]], "fractional_positions": {"Al": "0.9971 0.9989 0.9995; 0.1738 0.2461 0.0022; 0.0029 0.1568 0.2480; 0.9983 0.9980 0.4995; 0.1653 0.2570 0.5023; 0.9997 0.1690 0.7483; 0.1627 0.4199 0.7376; 0.9866 0.6668 0.2526; 0.1626 0.9124 0.2494; 0.0003 0.5010 0.5060; 0.9980 0.6641 0.7471; 0.1521 0.9061 0.7499; 0.3335 0.1592 0.2519; 0.4995 0.4213 0.2479; 0.5019 0.2575 0.4935; 0.3289 0.5029 0.0189; 0.4995 0.7305 0.0034; 0.5098 0.9172 0.2589; 0.5147 0.7507 0.4951; 0.5156 0.9020 0.7493; 0.8413 0.2583 0.9948; 0.6699 0.1683 0.2550; 0.6691 0.0037 0.5021; 0.8374 0.2477 0.4987; 0.6700 0.1774 0.7418; 0.8412 0.4175 0.7445; 0.6700 0.4948 0.0080; 0.8272 0.9178 0.2626; 0.6694 0.4995 0.4975; 0.8313 0.7533 0.5091; 0.6746 0.6618 0.7443; 0.8371 0.9278 0.7440", "Ca": "0.1586 0.4057 0.2429; 0.3335 0.9869 0.9849; 0.3312 0.9942 0.4966; 0.3382 0.1598 0.7397; 0.5085 0.4231 0.7633; 0.3366 0.6926 0.7519; 0.6566 0.0186 0.9901; 0.8218 0.7592 0.9825", "Si": "0.0006 0.4987 0.9996; 0.1636 0.7361 0.0065; 0.1461 0.7481 0.4962; 0.5019 0.2645 0.0132; 0.3340 0.6644 0.2546; 0.3249 0.4984 0.5048; 0.8324 0.4190 0.2489; 0.6702 0.6654 0.2604", "N": "0.9937 0.9910 0.1907; 0.1667 0.2152 0.1805; 0.0022 0.1652 0.4356; 0.1685 0.4273 0.4584; 0.0070 0.0066 0.6840; 0.1440 0.2623 0.6848; 0.0072 0.1689 0.9396; 0.1585 0.4196 0.9626; 0.9646 0.5099 0.1743; 0.1685 0.7376 0.1897; 0.9985 0.6629 0.4396; 0.1366 0.8899 0.4292; 0.9994 0.5031 0.6913; 0.1332 0.7546 0.6628; 0.0269 0.6452 0.9405; 0.1346 0.8785 0.9432; 0.3362 0.9878 0.2219; 0.5061 0.2515 0.1932; 0.3316 0.1949 0.4335; 0.4900 0.4331 0.4398; 0.3317 0.9548 0.7243; 0.5235 0.2490 0.6665; 0.3543 0.1965 0.9583; 0.4957 0.4195 0.9943; 0.3472 0.5187 0.2032; 0.5042 0.7349 0.2059; 0.3171 0.6665 0.4355; 0.5284 0.9044 0.4368; 0.3165 0.5019 0.6713; 0.5375 0.7508 0.6685; 0.3199 0.6647 0.9752; 0.5173 0.8743 0.9295; 0.6706 0.0048 0.2117; 0.8364 0.2658 0.1896; 0.6724 0.1730 0.4373; 0.8399 0.4166 0.4238; 0.6683 0.0079 0.6920; 0.8391 0.2534 0.6874; 0.6600 0.2193 0.9338; 0.8487 0.4257 0.9402; 0.6775 0.5049 0.2039; 0.8168 0.7482 0.2141; 0.6725 0.6605 0.4312; 0.8341 0.9169 0.4512; 0.7007 0.5087 0.6727; 0.8378 0.7535 0.7010; 0.6383 0.6360 0.9259; 0.8470 0.9444 0.9189"}}, "run_times": ["one phase's search with PET-MAD, and its r²SCAN+rVV10 relaxations in our DFT code, 2 runs (96 atoms): 177 to 257 s each on 8 vCPUs (AMD EPYC).", "one phase's r²SCAN+rVV10 relaxations in our DFT code as a clamped film, with starts and steps from PET-MAD (96 atoms): 151 s on 8 vCPUs (Intel Xeon).", "one route's r²SCAN+rVV10 relaxations and elastic bands in our DFT code, with starts and steps from PET-MAD (96 atoms): 671 s on 8 vCPUs (AMD EPYC 9755).", "r²SCAN+rVV10 single points in our DFT code, with a search for lower electronic states and Bader charges (96 atoms): 272 s on 8 vCPUs (AMD EPYC 9755).", "the phases, bands and saddle relaxed again in r²SCAN, in our DFT code, with steps from PET-MAD (96 atoms): 566 s on 8 vCPUs (AMD EPYC 9755).", "r²SCAN single points in our DFT code, with a search for lower electronic states (96 atoms): 55 s on 8 vCPUs (AMD EPYC 9755).", "the phases, bands and saddle relaxed again in PBEsol, in our DFT code, with steps from PET-MAD (96 atoms): 669 s on 8 vCPUs (AMD EPYC 9755).", "PBEsol single points in our DFT code, with a search for lower electronic states (96 atoms): 51 s on 8 vCPUs (AMD EPYC 9755).", "the phases, bands and saddle relaxed again in LDA, in our DFT code, with steps from PET-MAD (96 atoms): 600 s on 8 vCPUs (AMD EPYC 9755).", "LDA single points in our DFT code, with a search for lower electronic states (96 atoms): 52 s on 8 vCPUs (AMD EPYC 9755).", "HSE06 single points in our DFT code, with a search for lower electronic states (96 atoms): 24 s on one H100."]}